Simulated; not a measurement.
{"formula": "Ni4GaAl3", "space_group": "P4/mmm", "property": "optical response and colour of a metal", "method": {"name": "r²SCAN", "program": "dft", "known_error": "In our tests on 21 metals, its reflectance near 633 nm missed the measured one by 4 percentage points in the median, but by 19 to 28 in copper, TiN and AuAl₂, and in an earlier test by 38 in VN."}, "notes": ["The spectrum is that of independent particles, without local fields or spin–orbit coupling. The free electrons' damping isn't calculated, but taken as 0.1 eV. The transitions between bands are smeared by 0.1 eV, and their lifetimes, which would smooth peaks and dips, are left out.", "A reflectance is a flat surface's at normal incidence, and the colour is that of its mirror reflection in daylight. They and ε are means over polarisations. The film is free-standing and has that mean ε, and the sunlight is AM1.5G. The sphere is far smaller than the wavelength, and a value for a range is a mean over photon energy. The dip is the lowest clear local minimum from 390 to 750 nm, and its place is only rough.", "The lowest plasmon is taken as the first energy at which ε₁ rises through zero with an ε₂ under 2, or under 5 if that zero is sharp. The strongest peak of energy loss can lie far higher. Over 8 eV ε₁ often grazes zero, so the plasmon can be many eV wide, and another zero could have counted. Its energy hasn't been tested against measurement."], "structure": {"cell": {"a": 2.872, "c": 11.423}, "sites": [["Ni", "2g", 0, 0, 0.1255], ["Ni", "2g", 0, 0, 0.3751], ["Ga", "1c", 0.5, 0.5, 0], ["Al", "1d", 0.5, 0.5, 0.5], ["Al", "2h", 0.5, 0.5, 0.2505]], "relaxed_in": "r²SCAN", "starting_structure": "a calculated one from the Alexandria database"}, "values": {"unscreened_plasma_energy_of_free_electrons_eV": 7.06, "least_unscreened_plasma_energy_over_polarisations_eV": 6.82, "polarisation_of_plasmon_and_onset": "none, as they are those of the mean ε", "lowest_plasmon_eV": 18.04, "interband_onset_eV": null, "reflectance_percent": {"450 nm": 46, "550 nm": 37, "633 nm": 32, "650 nm": 33}, "permittivity_at_633_nm": {"ε1": 1.4, "ε2": 6.6}, "dip_in_reflectance": {"wavelength_nm": 610, "reflectance_percent": 31}, "interband_ε2": {"0.5 eV": 7.5, "0.75 eV": 2.4, "1 eV": 1.8, "1.25 eV": 3.5, "1.5 eV": 4.2, "2 eV": 6.3, "3 eV": 11, "5 eV": 8.2}, "colour_CIELAB": {"L*": 67, "a*": -4, "b*": -10, "C*": 11}, "sunlight_absorbed_by_an_opaque_piece_percent": 38, "daylight_through_a_10_nm_film_percent": 41, "width_of_hyperbolic_range_eV": 0.0, "absorption_of_a_small_sphere_in_water_um2_per_um3": {"400 to 700 nm": 20, "700 to 1350 nm": 10}, "mean_interband_ε2_from_800_to_2500_nm": 3.2}, "ground_state": {"method": "r²SCAN", "program": "dft", "energy_above_hull_meV_per_atom": 8, "magnetic_order": "none"}, "notes_on_the_results": {"notes": ["The free electrons' plasma energy is 7.06 eV (7.2 across c and 6.8 along c). The mean ε₁ first rises through zero at 1.88 eV, but with an ε₂ of 6.1 that is too damped to count as a plasmon. The lowest zero that is sharp, or has little loss, is the plasmon at 18.04 eV.", "Up to 8 eV, the mean ε₂ of the transitions between bands has local peaks of 14 at 2.6 eV, 19 at 4.5 eV and 12 at 6.1 eV. It is already over 1 at 0.3 eV, the lowest energy that is looked at, so no onset is given. A clear window, in which it stays under 1 just above the plasmon, is looked for only where the plasmon lies under 5 eV.", "At 633 nm, depending on the polarisation, it reflects 33% across c and 30% along c, a contrast of 3 points.", "Between 0.5 and 5 eV, a small sphere of it in water absorbs with its most prominent peak at 1.74 eV, where its cross-section for each volume is 35 μm² per μm³ and ε is −3.3 + 5.2i. By 5 eV that cross-section has risen further, to 54. The sphere's plasmon needs ε₁ near −3.5 and a small ε₂.", "From 2.79 eV to 2.92 eV, ε₁ is negative for one polarisation and positive for another, and that is the widest of several such stretches. But to count as hyperbolic it has to be larger in size than ε₂ in both, and no such range is 0.05 eV wide. Within that stretch it comes nearest at 2.89 eV, where ε is −0.65 + 12i across c and 0.66 + 13i along c."]}, "run_times": {"this_property": ["r²SCAN single point with independent-particle optics (8 atoms, 676 k-points, 338-point k-mesh for the optics, 100 bands, k·p interpolation between the k-points): 1.7 min on 4 vCPUs (AMD EPYC)."]}}